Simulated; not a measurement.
{"formula": "Nb4SnC2Te", "space_group": "P-6m2", "property": "orbital make-up of the electronic states", "method": {"name": "r²SCAN, with Löwdin's projections of the states", "program": "our DFT code", "known_error": "In our tests on 61 crystals, our DFT code and VASP agreed within 0.05 eV on a centre and 1 point on a share nine times in ten, but another choice of orbitals often changes a share by 10 to 60% of itself, and typically moves a centre by 0.1 eV, or by 0.3 for an early metal's d and 0.7 for a metal's p."}, "notes": ["Our DFT code projects the states on free atoms' orbitals, made orthogonal by Löwdin's method, and our own script averages over energy, so counts and shares are approximate.", "A shell's centre is the mean energy of the middle 80% of its filled states, over all its element's atoms, and its marks are the means around their 10% and 90% points. Its count includes its share of the bonds, so a formally empty shell has one too.", "Energies are from the Fermi level, and states are counted down to −17 eV. A shell may have gaps between its marks, so its centre is a mean and needn't be a level. Weight in a distant band can pull a mark far out, and the centre too.", "Densities of states are of both spins, and are converged to about 5%, except beside narrow peaks and in dips. Those at the Fermi level are averaged over about 0.1 eV, so beside a steep edge they take in its tail.", "The rest of the states lies in shells that aren't named, such as most elements' outer s, or in no orbital, as between the atoms. Most metals' empty p shells aren't projected on, so their neighbours' counts and shares take in part of that weight.", "These states are calculated without spin–orbit coupling, which would split Sn 5p and Te 5p."], "structure": {"cell": {"a": 3.383, "c": 13.088}, "sites": [["Nb", "2g", 0, 0, 0.3346], ["Nb", "2h", "1/3", "2/3", 0.1726], ["Sn", "1a", 0, 0, 0], ["C", "2i", "2/3", "1/3", 0.2543], ["Te", "1d", "1/3", "2/3", 0.5]], "relaxed_in": "r²SCAN", "starting_structure": "a calculated one from the Open Quantum Materials Database"}, "values": {"filled_shells": {"Nb 4d": {"electrons_per_atom": 4.2, "centre_eV": -3.43, "lower_mark_eV": null, "upper_mark_eV": -0.7}, "Sn 5s": {"electrons_per_atom": 1.4, "centre_eV": -7.89, "lower_mark_eV": -10.0, "upper_mark_eV": -4.0}, "Sn 5p": {"electrons_per_atom": 2.7, "centre_eV": -3.28, "lower_mark_eV": -7.2, "upper_mark_eV": -1.1}, "C 2p": {"electrons_per_atom": 3.2, "centre_eV": -4.66, "lower_mark_eV": -6.0, "upper_mark_eV": -3.1}, "Te 5s": {"electrons_per_atom": 1.7, "centre_eV": -12.92, "lower_mark_eV": -14.4, "upper_mark_eV": -8.7}, "Te 5p": {"electrons_per_atom": 4.2, "centre_eV": -4.69, "lower_mark_eV": -7.1, "upper_mark_eV": -1.6}}, "states_at_the_fermi_level_per_eV_per_atom": 0.5, "mean_states_per_eV_per_atom_in_ranges_from_the_fermi_level": {"−1.5 to 0 eV": 0.39, "−0.3 to 0 eV": 0.41, "0 to 0.3 eV": 0.53, "0 to 1.5 eV": 0.68}, "shares_at_the_fermi_level_percent": {"Nb 4d": 80, "Sn 5p": 6, "C 2p": 4, "Te 5p": 4, "Sn 5s": 1, "the rest": 5}, "states_at_the_fermi_level_per_eV_per_atom_of_its_element": {"Nb 4d": 0.8, "Sn 5s": 0.028, "Sn 5p": 0.23, "C 2p": 0.084, "Te 5s": 0.017, "Te 5p": 0.15}}, "ground_state": {"method": "r²SCAN", "program": "our DFT code", "energy_above_hull_meV_per_atom": 100, "magnetic_order": "none"}, "notes_on_the_results": {"notes": ["Part of Nb 4d lies far down, among the s bands, which pull its lower mark down to −8.2 eV, so that isn't given as a value.", "Within 1.5 eV of the Fermi level the density of states, per eV and atom and averaged over about 0.1 eV, is highest (0.87) at +1.10 eV. Within 1.5 eV of the Fermi level it is lowest (0.32) at the lower end of that range."]}, "run_times": {"this_property": ["Our DFT code, r²SCAN single point with density of states (8 atoms, 432 k-points, 2,420-point k-mesh for the density of states): 53 s on 4 vCPUs (Intel Xeon)."]}}